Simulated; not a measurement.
{"formula": "DyPdPb", "space_group": "P-62m", "property": "Raman spectrum", "method": {"name": "harmonic modes at Γ, from force constants by perturbation theory in r²SCAN", "program": "Our DFT code, with our own scripts for the modes and their symmetries", "known_error": "In our tests on 8 metals, half of 23 measured Raman lines were met within 2.1%, but three were 13 to 15% off."}, "notes": ["The lines' areas aren't calculated.", "The k-points can move a metal's low modes far: in our tests a denser mesh raised one by half in one metal, and made a large imaginary one real in another.", "The vibrations are calculated without spin–orbit coupling, which can shift them with such heavy atoms.", "Our tests of these vibrations against measurement had no crystal with a partly filled 4f shell in the core.", "The remaining notes are on the crystal's structure and ground state.", "Dy is calculated as trivalent, with its 4f electrons held in the core, so their moment and levels are left out. Its PAW file is pslibrary's, regenerated with an added f projector that was set by agreement with VASP.", "The ground state's values with spin–orbit coupling are our DFT code's without it, plus the changes that VASP finds in r²SCAN, since our DFT code can't add it with our PAW files that hold 4f electrons in the core."], "caution": "Some of these results are doubtful; see the notes after them.", "values": {"lines_allowed_by_symmetry": 10, "strongest_line_cm-1": null, "strongest_line_percent_of_area": null, "strongest_line_efficiency_1e-9_per_cm_per_sr": null, "total_efficiency_1e-9_per_cm_per_sr": null, "lines": [{"frequency_cm-1": 71, "symmetry": "E′", "kinetic_energy_and_motion": "Pb 55%, Pd 34%"}, {"frequency_cm-1": 72, "symmetry": "A1′", "kinetic_energy_and_motion": "Dy 65%, Pb 35%"}, {"frequency_cm-1": 72, "symmetry": "E″", "kinetic_energy_and_motion": "Pb 54%, Dy 46%"}, {"frequency_cm-1": 82, "symmetry": "E′", "kinetic_energy_and_motion": "Dy 74%, Pb 19%"}, {"frequency_cm-1": 87, "symmetry": "E″", "kinetic_energy_and_motion": "Dy 54%, Pb 46%"}, {"frequency_cm-1": 108, "symmetry": "E′", "kinetic_energy_and_motion": "Pd 73%, Dy 25%"}, {"frequency_cm-1": 117, "symmetry": "E′", "kinetic_energy_and_motion": "Dy 49%, Pd 47%"}, {"frequency_cm-1": 130, "symmetry": "A1′", "kinetic_energy_and_motion": "Pb 65%, Dy 35%"}, {"frequency_cm-1": 131, "symmetry": "E′", "kinetic_energy_and_motion": "Pd 55%, Pb 39%"}, {"frequency_cm-1": 139, "symmetry": "E′", "kinetic_energy_and_motion": "Pd 61%, Pb 38%"}], "optical_modes_by_where_symmetry_allows_them": {"Raman": "2A1′ + 2E″", "infrared": "3A2″", "Raman and infrared": "6E′", "neither Raman nor infrared": "A1″ + 2A2′"}}, "structure": {"cell": {"a": 7.801, "c": 3.833}, "sites": [["Dy", "3f", 0.3982, 0, 0], ["Pd", "1a", 0, 0, 0], ["Pd", "2d", "1/3", "2/3", 0.5], ["Pb", "3g", 0.7314, 0, 0.5]], "relaxed_in": "r²SCAN", "starting_structure": "a calculated one from the Materials Project"}, "ground_state": {"method": "r²SCAN", "program": "our DFT code", "energy_above_hull_meV_per_atom": 0, "magnetic_order_without_4f_moments": "none"}, "notes_on_the_results": {"notes": ["In r²SCAN the crystal has no gap, so any laser would be in resonance.", "A separate calculation of its harmonic spectrum, by frozen waves, found no imaginary mode at its own wavevectors.", "The remaining notes are on the crystal's structure and ground state.", "Learned potentials relaxed some other structures of this formula and put them higher, and DFT didn't calculate them, so one may still be lower."]}, "run_times": {"this_property": ["Our DFT code, r²SCAN DFPT Γ-point phonons with their ground state (9 atoms, 637 k-points): 28 min on 16 vCPUs (Intel Xeon)."]}}